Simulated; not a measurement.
{"formula": "K2PdPtO4", "space_group": "Amm2", "property": "electric field gradients and quadrupole couplings", "method": {"name": "r²SCAN", "program": "dft", "known_error": "In our tests on 74 crystals, none a known magnet or with a U, 83 quadrupole couplings lay typically 10% from the measured ones, but small ones can be far off, and in four salts with nearly degenerate d orbitals Fe's Mössbauer splittings were mostly 1.6 to 3 times too large."}, "notes": ["The gradients are for atoms at rest. Vzz is the tensor's principal value of largest size. A coupling is the size of eQVzz/h, for the isotope's tabulated quadrupole moment Q (Stone, IAEA, INDC(NDS)-0833, 2021). A site's number counts its element's sites in the structure's order.", "Spin–orbit coupling is left out, which can move the gradients at and beside Pt. In our tests it moved some heavy elements' by next to nothing, and Bi's in Bi₂Se₃ by over half.", "The gradients are those of the magnetic state, whose order, uneven filling of the orbitals or slight distortion can give a site a gradient or an asymmetry that the structure's symmetry forbids. Where it makes a site's atoms differ, the largest is given. An NQR line leaves out the hyperfine field of that order, which would split it.", "The remaining notes are on the crystal's structure and ground state.", "The magnetic orders were compared without spin–orbit coupling, which is strong on Pt, and can change which is lowest.", "r²SCAN can choose the wrong magnetic order, or give one to a crystal that really has none."], "caution": "Some of these results are doubtful; see the notes after them.", "structure": {"cell": {"a": 5.959, "b": 4.318, "c": 11.785}, "sites": [["K", "2a", 0, 0, 0], ["K", "2b", 0.5, 0, 0.4069], ["Pd", "2a", 0, 0, 0.7052], ["Pt", "2b", 0.5, 0, 0.6999], ["O", "4c", 0.2484, 0, 0.5935], ["O", "4c", 0.259, 0, 0.8117]], "relaxed_in": "r²SCAN", "starting_structure": "a calculated one from the Open Quantum Materials Database"}, "values": {"sites": {"K1": {"Vzz_1e21_V_per_m2": -0.84, "asymmetry": 0.3, "Vzz_axis": "along c", "isotope": "39K", "quadrupole_coupling_size_MHz": 1.22, "highest_NQR_line_MHz": 0.621}, "K2": {"Vzz_1e21_V_per_m2": -1.11, "asymmetry": 0.08, "Vzz_axis": "along c", "isotope": "39K", "quadrupole_coupling_size_MHz": 1.61, "highest_NQR_line_MHz": 0.806}, "Pd": {"Vzz_1e21_V_per_m2": null}, "Pt": {"Vzz_1e21_V_per_m2": null}, "O1": {"Vzz_1e21_V_per_m2": 3.36, "asymmetry": 0.54, "isotope": "17O", "quadrupole_coupling_size_MHz": 2.08, "highest_NQR_line_MHz": 0.594}, "O2": {"Vzz_1e21_V_per_m2": 3.26, "asymmetry": 0.71, "isotope": "17O", "quadrupole_coupling_size_MHz": 2.02, "highest_NQR_line_MHz": 0.561}}}, "ground_state": {"method": "r²SCAN", "program": "dft", "energy_above_hull_meV_per_atom": 54, "magnetic_order": "antiferromagnetic"}, "notes_on_the_results": {"notes": ["In 10²¹ V/m², Vzz comes out as +5.55 (asymmetry 0.66) at Pd and +49.8 (asymmetry 0.30) at Pt. That isn't given as a value, since it's what is left of large parts that cancel, on which our codes have disagreed.", "The remaining notes are on the crystal's structure and ground state.", "Without a U, the gap in r²SCAN of a compound with moments on an open d shell can be several times too narrow."]}, "run_times": {"this_property": ["r²SCAN single point with electric field gradients (16 atoms, 150 k-points, spin-polarised): 46 s on 16 vCPUs (Intel Xeon)."]}}